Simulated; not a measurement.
{"formula": "Y2FeCo", "space_group": "R3m", "property": "magnetic ground state among collinear orders", "method": {"name": "r²SCAN+rVV10", "program": "dft", "known_error": "On metals of V to Ni other than oxides and halides in our tests, it told rightly whether a magnet has a net moment or is an antiferromagnet in 82 of 96, made strong magnets' net moments 14% too large on average, and gave moments to 13 of 22 that have no magnetic order. Its competing phases and elements may have used one too. Put on one zero, their energies agreed within 0.13 meV per atom in nine of ten, but about one magnetic run in fifty ended in another state."}, "notes": ["The moments are spins alone, and a site's is that within a sphere whose radius is about 0.4 of its atom's shortest bond.", "A label such as Y1 counts that element's sites, in the structure's order.", "r²SCAN puts the magnetic metals Cr, Fe and Co too low in energy beside many of their compounds, so one that has been made can seem unstable, most of all where that element is among its competing phases.", "r²SCAN+rVV10 can give a metal moments that are too large, or that the real one lacks, and can choose the wrong order."], "caution": "Some of these results are doubtful; see the notes after them.", "values": {"magnetic_order": "antiferromagnetic", "kind_of_order_is_decided_in_this_method": true, "net_moment_μB_per_formula_unit": 0.0, "site_moments_μB": {"Y1": [0.09, -0.09], "Y2": [0.07, -0.07], "Fe": [1.88, -1.88], "Co": [0.87, -0.87]}, "list_of_orders": [{"order": "the ground state's order (spins opposed in none of the Co–Fe pairs at 2.22 Å, none at 4.43 Å and all at 7.22 Å)", "energy_meV_per_magnetic_atom": -38}, {"order": "parallel spins", "energy_meV_per_magnetic_atom": 0}, {"order": "spins opposed in 1/3 of the Co–Fe pairs at 2.22 Å, all at 4.43 Å and all at 7.22 Å (0.6 μB on Co)", "energy_meV_per_magnetic_atom": 74}, {"order": "spins opposed in 1/3 of the Co–Fe pairs at 2.22 Å, 2/3 at 4.43 Å and all at 7.22 Å (0.5 μB on Co)", "energy_meV_per_magnetic_atom": 76}]}, "structure": {"cell": {"a": 3.842, "c": 21.057}, "sites": [["Y", "3a", 0, 0, 0], ["Y", "3a", 0, 0, 0.1817], ["Fe", "3a", 0, 0, 0.4228], ["Co", "3a", 0, 0, 0.7593]], "relaxed_in": "r²SCAN+rVV10", "starting_structure": "a calculated one from the Alexandria database"}, "ground_state": {"method": "r²SCAN+rVV10", "program": "dft", "energy_above_hull_meV_per_atom": 100}, "notes_on_the_results": {"notes": ["By their coarse meshes of k-points, the list's energies can be several meV off.", "Spins are parallel out to 6.65 Å, and opposed in all of the Co–Fe pairs at 7.08 Å and in all at 7.30 Å. The spins form alternating (001) layers, 7.0 Å apart.", "This is the lowest state found from 15 collinear starts. The list's distances and energies, per Fe or Co atom, are from rougher runs with fewer k-points, on the structure relaxed from parallel spins. With the two compared states relaxed and with the full k-points, this state lies 42 meV per Fe or Co atom below parallel spins. The list leaves out further states, from +78 up."]}}